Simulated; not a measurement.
{"series": "on bare Pt(111): MCl₃ dissociates at its bond to Cl", "what_changes": "the central atom M", "about": "These values are gathered from the members' own records, and the series may have further members that aren't given here. A pair of members is compared in the methods that have both. The methods disagree on it if two put it in opposite orders, each by more than any stated margin, and it's otherwise too close to tell if one is within that margin. Signs are counted likewise. A percentage is null where the mean size is within the margin. Agreement between methods doesn't show that they're right.", "quantities": [{"quantity": "the barrier from the lowest earlier minimum on the surface to the saddle, in eV", "methods_and_checks": ["Plane-wave PAW DFT on slabs in the DFT code, with no zero-point terms. A learned potential proposed the structures, r²SCAN+rVV10 converged them, and any other method is a single point on those. This sort of step missed our check against measurements. Against 10 barriers from the gas to the dissociation of H₂, CH₄ and NH₃ on elemental metals, derived from experiments, r²SCAN+rVV10 was off by 0.34 eV on average (55% of their mean size), and too low in 9. Of 24 differences over 0.3 eV between those cases, r²SCAN+rVV10 had the right sign in 24, and was off by 0.26 eV (35%) on average. Most of the references are for a rigid face, where ours relaxes. That of H₂ on Ru is on the way in from the gas, where ours is a later saddle. No precursor was checked. RPBE has no dispersion term, so can put a state that dispersion binds, as it does a large adsorbed molecule, far too high. The methods' agreement is therefore also counted without it."], "members": [{"member": "Al (monomer)", "note": "Its own record lists a doubt.", "r²SCAN+rVV10": 0.36, "rev-vdW-DF2": 0.34, "RPBE": 0.39}, {"member": "B", "note": "Its own record lists a doubt.", "r²SCAN+rVV10": 0.1, "rev-vdW-DF2": 0.11, "RPBE": 0.0}], "agreement": {"margin": 0.03, "all methods but RPBE": {"on_each_member's_sign": {"agree": 2, "disagree": 0}, "on_each_pair's_order": {"agree": 1, "disagree": 0}}, "all methods": {"on_each_member's_sign": {"agree": 1, "disagree": 0, "too_close_to_tell": 1}, "on_each_pair's_order": {"agree": 1, "disagree": 0}}, "rev-vdW-DF2 against r²SCAN+rVV10": {"on_each_member's_sign": {"agree": 2, "disagree": 0}, "on_each_pair's_order": {"agree": 1, "disagree": 0}, "mean_difference": -0.005, "mean_absolute_difference_as_percent_of_the_mean_size": 6.5, "mean_absolute_difference_in_changes_between_members_as_percent_of_their_mean_size": 11.5}, "RPBE against r²SCAN+rVV10": {"on_each_member's_sign": {"agree": 1, "disagree": 0, "too_close_to_tell": 1}, "on_each_pair's_order": {"agree": 1, "disagree": 0}, "mean_difference": -0.035, "mean_absolute_difference_as_percent_of_the_mean_size": 28.3, "mean_absolute_difference_in_changes_between_members_as_percent_of_their_mean_size": 50.0}}}, {"quantity": "the largest rise on the whole way from the reactants to the products, any desorption included, in eV", "methods_and_checks": ["Plane-wave PAW DFT on slabs in the DFT code, with no zero-point terms. A learned potential proposed the structures, r²SCAN+rVV10 converged them, and any other method is a single point on those. This sort of step missed our check against measurements. Against 10 barriers from the gas to the dissociation of H₂, CH₄ and NH₃ on elemental metals, derived from experiments, r²SCAN+rVV10 was off by 0.34 eV on average (55% of their mean size), and too low in 9. Of 24 differences over 0.3 eV between those cases, r²SCAN+rVV10 had the right sign in 24, and was off by 0.26 eV (35%) on average. Most of the references are for a rigid face, where ours relaxes. That of H₂ on Ru is on the way in from the gas, where ours is a later saddle. No precursor was checked. RPBE has no dispersion term, so can put a state that dispersion binds, as it does a large adsorbed molecule, far too high. The methods' agreement is therefore also counted without it."], "members": [{"member": "Al (monomer)", "note": "Its own record lists a doubt.", "r²SCAN+rVV10": 0.36, "rev-vdW-DF2": 0.34, "RPBE": 0.39}, {"member": "B", "note": "Its own record lists a doubt.", "r²SCAN+rVV10": 0.1, "rev-vdW-DF2": 0.11, "RPBE": 0.38}], "agreement": {"margin": 0.03, "all methods but RPBE": {"on_each_member's_sign": {"agree": 2, "disagree": 0}, "on_each_pair's_order": {"agree": 1, "disagree": 0}}, "all methods": {"on_each_member's_sign": {"agree": 2, "disagree": 0}, "on_each_pair's_order": {"agree": 0, "disagree": 0, "too_close_to_tell": 1}}, "rev-vdW-DF2 against r²SCAN+rVV10": {"on_each_member's_sign": {"agree": 2, "disagree": 0}, "on_each_pair's_order": {"agree": 1, "disagree": 0}, "mean_difference": -0.005, "mean_absolute_difference_as_percent_of_the_mean_size": 6.5, "mean_absolute_difference_in_changes_between_members_as_percent_of_their_mean_size": 11.5}, "RPBE against r²SCAN+rVV10": {"on_each_member's_sign": {"agree": 2, "disagree": 0}, "on_each_pair's_order": {"agree": 0, "disagree": 0, "too_close_to_tell": 1}, "mean_difference": 0.155, "mean_absolute_difference_as_percent_of_the_mean_size": 67.4, "mean_absolute_difference_in_changes_between_members_as_percent_of_their_mean_size": 96.2}}}, {"quantity": "the saddle's energy from the gas, in eV", "methods_and_checks": ["Plane-wave PAW DFT on slabs in the DFT code, with no zero-point terms. A learned potential proposed the structures, r²SCAN+rVV10 converged them, and any other method is a single point on those. This sort of step missed our check against measurements. Against 10 barriers from the gas to the dissociation of H₂, CH₄ and NH₃ on elemental metals, derived from experiments, r²SCAN+rVV10 was off by 0.34 eV on average (55% of their mean size), and too low in 9. Of 24 differences over 0.3 eV between those cases, r²SCAN+rVV10 had the right sign in 24, and was off by 0.26 eV (35%) on average. Most of the references are for a rigid face, where ours relaxes. That of H₂ on Ru is on the way in from the gas, where ours is a later saddle. No precursor was checked. RPBE has no dispersion term, so can put a state that dispersion binds, as it does a large adsorbed molecule, far too high. The methods' agreement is therefore also counted without it."], "members": [{"member": "Al (monomer)", "note": "Its own record lists a doubt.", "r²SCAN+rVV10": -1.76, "rev-vdW-DF2": -1.41, "RPBE": -0.14}, {"member": "B", "note": "Its own record lists a doubt.", "r²SCAN+rVV10": -1.1, "rev-vdW-DF2": -0.8, "RPBE": 0.37}], "agreement": {"margin": 0.03, "all methods but RPBE": {"on_each_member's_sign": {"agree": 2, "disagree": 0}, "on_each_pair's_order": {"agree": 1, "disagree": 0}}, "all methods": {"on_each_member's_sign": {"agree": 1, "disagree": 1}, "on_each_pair's_order": {"agree": 1, "disagree": 0}}, "rev-vdW-DF2 against r²SCAN+rVV10": {"on_each_member's_sign": {"agree": 2, "disagree": 0}, "on_each_pair's_order": {"agree": 1, "disagree": 0}, "mean_difference": 0.325, "mean_absolute_difference_as_percent_of_the_mean_size": 22.7, "mean_absolute_difference_in_changes_between_members_as_percent_of_their_mean_size": 7.6}, "RPBE against r²SCAN+rVV10": {"on_each_member's_sign": {"agree": 1, "disagree": 1}, "on_each_pair's_order": {"agree": 1, "disagree": 0}, "mean_difference": 1.55, "mean_absolute_difference_as_percent_of_the_mean_size": 108.0, "mean_absolute_difference_in_changes_between_members_as_percent_of_their_mean_size": 22.7}}}, {"quantity": "the adsorption energy, in eV", "methods_and_checks": ["Plane-wave PAW DFT on slabs in the DFT code, with no zero-point terms. A learned potential proposed the structures, r²SCAN+rVV10 converged them, and any other method is a single point on those. This sort of step missed our check against measurements. Against 10 barriers from the gas to the dissociation of H₂, CH₄ and NH₃ on elemental metals, derived from experiments, r²SCAN+rVV10 was off by 0.34 eV on average (55% of their mean size), and too low in 9. Of 24 differences over 0.3 eV between those cases, r²SCAN+rVV10 had the right sign in 24, and was off by 0.26 eV (35%) on average. Most of the references are for a rigid face, where ours relaxes. That of H₂ on Ru is on the way in from the gas, where ours is a later saddle. No precursor was checked. RPBE has no dispersion term, so can put a state that dispersion binds, as it does a large adsorbed molecule, far too high. The methods' agreement is therefore also counted without it."], "members": [{"member": "Al (monomer)", "note": "Its own record lists a doubt.", "r²SCAN+rVV10": -2.12, "rev-vdW-DF2": -1.75, "RPBE": -0.53}, {"member": "B", "note": "Its own record lists a doubt.", "r²SCAN+rVV10": -1.21, "rev-vdW-DF2": -0.91, "RPBE": 0.38}], "agreement": {"margin": 0.03, "all methods but RPBE": {"on_each_member's_sign": {"agree": 2, "disagree": 0}, "on_each_pair's_order": {"agree": 1, "disagree": 0}}, "all methods": {"on_each_member's_sign": {"agree": 1, "disagree": 1}, "on_each_pair's_order": {"agree": 1, "disagree": 0}}, "rev-vdW-DF2 against r²SCAN+rVV10": {"on_each_member's_sign": {"agree": 2, "disagree": 0}, "on_each_pair's_order": {"agree": 1, "disagree": 0}, "mean_difference": 0.335, "mean_absolute_difference_as_percent_of_the_mean_size": 20.1, "mean_absolute_difference_in_changes_between_members_as_percent_of_their_mean_size": 7.7}, "RPBE against r²SCAN+rVV10": {"on_each_member's_sign": {"agree": 1, "disagree": 1}, "on_each_pair's_order": {"agree": 1, "disagree": 0}, "mean_difference": 1.59, "mean_absolute_difference_as_percent_of_the_mean_size": 95.5, "mean_absolute_difference_in_changes_between_members_as_percent_of_their_mean_size": 0.0}}}, {"quantity": "the reaction energy, in eV", "methods_and_checks": ["Plane-wave PAW DFT on slabs in the DFT code, with no zero-point terms. A learned potential proposed the structures, r²SCAN+rVV10 converged them, and any other method is a single point on those. This sort of step missed our check against measurements. Against 10 barriers from the gas to the dissociation of H₂, CH₄ and NH₃ on elemental metals, derived from experiments, r²SCAN+rVV10 was off by 0.34 eV on average (55% of their mean size), and too low in 9. Of 24 differences over 0.3 eV between those cases, r²SCAN+rVV10 had the right sign in 24, and was off by 0.26 eV (35%) on average. Most of the references are for a rigid face, where ours relaxes. That of H₂ on Ru is on the way in from the gas, where ours is a later saddle. No precursor was checked. RPBE has no dispersion term, so can put a state that dispersion binds, as it does a large adsorbed molecule, far too high. The methods' agreement is therefore also counted without it."], "members": [{"member": "Al (monomer)", "note": "Its own record lists a doubt.", "r²SCAN+rVV10": -2.14, "rev-vdW-DF2": -1.68, "RPBE": -0.28}, {"member": "B", "note": "Its own record lists a doubt.", "r²SCAN+rVV10": -1.8, "rev-vdW-DF2": -1.32, "RPBE": 0.06}], "agreement": {"margin": 0.03, "all methods but RPBE": {"on_each_member's_sign": {"agree": 2, "disagree": 0}, "on_each_pair's_order": {"agree": 1, "disagree": 0}}, "all methods": {"on_each_member's_sign": {"agree": 1, "disagree": 1}, "on_each_pair's_order": {"agree": 1, "disagree": 0}}, "rev-vdW-DF2 against r²SCAN+rVV10": {"on_each_member's_sign": {"agree": 2, "disagree": 0}, "on_each_pair's_order": {"agree": 1, "disagree": 0}, "mean_difference": 0.47, "mean_absolute_difference_as_percent_of_the_mean_size": 23.9, "mean_absolute_difference_in_changes_between_members_as_percent_of_their_mean_size": 5.9}, "RPBE against r²SCAN+rVV10": {"on_each_member's_sign": {"agree": 1, "disagree": 1}, "on_each_pair's_order": {"agree": 1, "disagree": 0}, "mean_difference": 1.86, "mean_absolute_difference_as_percent_of_the_mean_size": 94.4, "mean_absolute_difference_in_changes_between_members_as_percent_of_their_mean_size": 0.0}}}]}